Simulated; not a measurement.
{"formula": "CoSi", "space_group": "P2_13", "property": "dilute substitutional solute", "of": {"solute": "Al"}, "method": {"name": "r²SCAN supercell, relaxed in a fixed cell and corrected for its strain", "program": "dft", "known_error": "In pure non-magnetic metals, plain r²SCAN missed 22 measured heats of solution by 0.13 eV on average and up to 0.5, 32 changes of volume by 0.6 Å³ and up to 3.8, with transition metals' the worst, and 18 bindings with a vacancy by 0.07 eV and up to 0.2, and all three heats at saturation were 0.3 to 0.7 eV too high; no compound was checked."}, "notes": ["One atom of Al took the place of one of Si or Co in a supercell of 72 atoms that repeats every 9.8 Å, and the atoms were relaxed in the fixed cell. Each of two unlike sites was calculated.", "No site between the atoms was calculated. Each relaxation kept its starting symmetry, so a lower form with less would have been missed. Zero-point motion and the entropy of vibrations are left out."], "caution": "The crystal's structure or ground state is in some doubt; see the notes after the results.", "structure": {"cell": {"a": 4.383}, "sites": [["Co", "4a", 0.1043, 0.1043, 0.1043], ["Si", "4a", 0.4064, 0.4064, 0.4064]], "relaxed_in": "r²SCAN", "starting_structure": "a measured one from the Crystallography Open Database"}, "values": {"replaces": "Si", "heat_of_solution_from_its_element_eV": -0.91, "chemical_potential_of_the_replaced_atom_for_that_heat_from_its_element_eV": -0.96, "heat_of_solution_at_saturation_eV": 0.2, "change_of_volume_Å3_per_solute_atom": 2.3}, "ground_state": {"method": "r²SCAN", "program": "dft", "energy_above_hull_meV_per_atom": 0, "magnetic_order": "none"}, "notes_on_the_results": {"notes": ["Its heat of solution on Si is −0.91 eV, counted from fcc Al (space group Fm-3m), so dissolving it gives off heat. That is for the growth of the host that favours the solute most, with a chemical potential, counted from the element at 0 K, of −0.96 eV for Si, in equilibrium with elemental Co. It would be 1.35 eV on Co, in the growth that favours each. At saturation the heat on Si is 0.20 eV, with chemical potentials, counted from the elements at 0 K, of −1.11 eV for Al and −0.96 eV for Si, in equilibrium with solid Co₂AlSi (structure by analogy). The higher that is, the less dissolves.", "Relaxing moves the nearest atoms: 7 Co by 0.05 Å outwards on average; 6 Si by 0.02 Å inwards on average. By the cell's stress and the host's bulk modulus, each atom of Al would swell the crystal by 2.3 Å³, or 22% of a mean atom's volume. No moment was put on the solute.", "The remaining notes are on the crystal's structure and ground state.", "Learned potentials relaxed some other structures of this formula and put them higher, and DFT didn't calculate them, so one may still be lower."]}, "run_times": {"this_property": ["Choice of a supercell: 2 s on 16 vCPUs (AMD EPYC).", "r²SCAN single point, 3 runs (8 atoms, 1,944 k-points): 4 s each on one H100 GPU, summing to 11 s.", "r²SCAN single point, 4 runs (72 atoms): from 1.9 min (3×3×3 k-mesh, spin-polarised) to 5.8 min (6×6×6 k-mesh) on 16 vCPUs (AMD EPYC), summing to 15 min.", "r²SCAN relaxation in a fixed cell, 4 runs (72 atoms, 3×3×3 k-mesh): from 75 s to 2.0 min (both of those: 4 steps) on 16 vCPUs, summing to 6.5 min.", "Together these used 5.9 vCPU-hours and 11 s of an H100.", "Its runs, timed or not, include those on the perfect crystal, but not any shared ones behind its elements' energies and its competing phases."]}}